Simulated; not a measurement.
{"title": "Mo dissolved in HfN", "series": ["Guests in HfN, between the sites", "Guests in HfN, on the Hf site", "Mo in conducting nitrides, between the sites", "Mo in conducting nitrides, on a metal's site"], "method": "Plane-wave PAW DFT in our DFT code, in a neutral periodic cell of the ideal crystal, of fixed size, at 0 K, with no zero-point energy or spin–orbit coupling. The learned potential PET-OMat-S 1.0 proposed starting structures, and gives none of the values. r²SCAN relaxed them with quicker settings: a 2×2×2 k-mesh, a smearing of 0.2 eV, coarser grids, larger cores for a host's late metals, and plane waves that fade out around 390 eV. r²SCAN's energies are single points at those structures, on a 6×6×6 mesh (interpolated from a coarser one) with that cutoff at 510 eV and a search for lower electronic and magnetic states, and are extrapolated from a smearing of 0.1 eV to none. PBEsol, RPBE and optB86b-vdW gave single points on the coarse mesh, with spin only where r²SCAN has moments and with those structures stretched to each one's own lattice, and take r²SCAN's correction for the mesh.", "definitions": "A solution energy is that of putting one guest atom in the crystal, and is positive where that costs energy. The guest comes from body-centred cubic Mo. A removed host atom goes to a reservoir at either of two limits. Each is where the host meets that pure element (hexagonal close-packed Hf; N₂ gas) or, if that comes first, where the other element's vacancies cost nothing. Each method has its own limits, which are named as in r²SCAN. These are outer bounds, which ignore antisites, the host's other compounds and any that the guest would form. A relaxation volume is by how much the defect would swell a free crystal, from the cell's pressure. The strain energy is roughly what that swelling would take off the solution energy, and hasn't been taken off. A route's highest saddle includes the making of any vacancy, and so is its activation energy in equilibrium, along its easiest direction. Routes and sites that aren't listed aren't compared, and may be lower.", "known_errors": "These solution energies haven't been checked against measurements. Interstitials' barriers in compounds haven't been checked against measurements. In compounds, activation energies were on average 51% off the measured ones, and 9 of 10 were too high. That misses our mark for the values. In tests, a final mesh 1.6 times as dense moved 9 solution energies by 0.03 eV on average (0.9% of their size, and 0.06 eV at most). Cells of twice the size moved 15 solution energies by 0.05 eV on average (1.4% of their size, and 0.19 eV at most). VASP in our DFT code's place moved 9 solution energies by 0.01 eV on average (0.3% of their size, and 0.03 eV at most).", "host": {"name": "HfN", "structure": "rock salt", "space_group": "Fm-3m (225)", "r²SCAN lattice constants, Å": [4.526, 4.526, 4.526], "r²SCAN bulk modulus, GPa": 282, "supercell": "128 sites, at least 12.8 Å from their images", "formation energy, eV per atom": {"r²SCAN": -1.88, "PBEsol": -1.88, "RPBE": -1.46, "optB86b-vdW": -1.88}, "r²SCAN mean Bader charges, e": {"Hf": 2.02, "N": -2.02}, "r²SCAN chemical potentials, in eV from the pure elements'": {"Hf-rich (where N vacancies cost nothing)": {"Hf": -0.43, "N": -3.33}, "N-rich (where Hf vacancies cost nothing)": {"Hf": -1.31, "N": -2.44}}}, "sites": {"on the Hf site": {"solution energy, eV": {"against pure Hf": {"r²SCAN": 2.71, "PBEsol": 2.85, "RPBE": 2.61, "optB86b-vdW": 2.75}, "Hf-rich (where N vacancies cost nothing)": {"r²SCAN": 2.29, "PBEsol": 2.5, "RPBE": 2.24, "optB86b-vdW": 2.44}, "N-rich (where Hf vacancies cost nothing)": {"r²SCAN": 1.4, "PBEsol": 0.6, "RPBE": 1.47, "optB86b-vdW": 0.78}}, "agreement": "r²SCAN, PBEsol, RPBE and optB86b-vdW put its value against pure Hf from 2.61 to 2.85 eV, a spread of 9% of r²SCAN's value.", "in r²SCAN": {"guest's nearest atoms' distances, Å": {"N": [2.31, 2.32, 2.32, 2.32, 2.32, 2.32]}, "guest's Bader charge, e": 1.01, "guest's Bader volume, Å³": 13.9, "guest's moment, μB": 0.0, "relaxation volume, Å³": -2.3, "those distances in the perfect crystal, Å": {"N": [2.26, 2.26, 2.26, 2.26, 2.26, 2.26]}, "guest's distance from the site, Å": 0.01, "largest move of a host atom, Å": 0.06, "strain energy of the fixed cell, eV": 0.0, "atoms around the guest (x y z from it, Å)": "N -2.31 0.00 0.00; N 0.00 -2.32 0.00; N 0.00 0.00 -2.32; N 0.01 0.00 2.32; N 0.01 2.32 0.00; N 2.32 0.00 0.00; Hf -2.22 2.23 0.00; Hf -2.23 0.00 -2.23; Hf -2.22 0.00 2.23; Hf -2.23 -2.23 0.00; Hf 0.01 2.23 -2.23; Hf 0.01 -2.23 -2.23; Hf 0.01 -2.23 2.23; Hf 0.00 2.23 2.23; Hf 2.24 0.00 -2.23; Hf 2.24 2.23 0.00; Hf 2.24 -2.23 0.00; Hf 2.24 0.00 2.23"}}, "added, as an interstitial": {"solution energy, eV": {"r²SCAN": 10.55, "PBEsol": 10.69, "RPBE": 10.01, "optB86b-vdW": 10.45}, "agreement": "r²SCAN, PBEsol, RPBE and optB86b-vdW put it from 10.01 to 10.69 eV, a spread of 6% of r²SCAN's value.", "in r²SCAN": {"form": "The guest lies off the sites, 1.14 Å from the nearest. Empty or shared site: Hf (1.1 Å from the guest). An atom of Hf (2.2 Å from the guest) lies off the sites, 2.06 Å from an atom of N.", "guest's nearest atoms' distances, Å": {"N": [2.05, 2.05, 2.05], "Hf": [2.23, 2.56, 2.56, 2.56]}, "guest's Bader charge, e": 0.22, "guest's Bader volume, Å³": 13.8, "guest's moment, μB": 0.0, "relaxation volume, Å³": 26.3, "atoms around the guest (x y z from it, Å)": "N 0.60 -1.86 0.60; N 0.60 0.60 -1.86; N -1.86 0.60 0.60; Hf 1.29 1.29 1.29; Hf -1.75 -1.74 0.68; Hf -1.75 0.68 -1.74; Hf 0.68 -1.75 -1.75; N -1.67 -1.67 -1.67; Hf 2.84 -1.53 0.65; Hf 2.84 0.65 -1.53; Hf 0.64 -1.53 2.84; Hf 0.64 2.84 -1.53; Hf -1.54 2.84 0.65; Hf -1.54 0.65 2.84; N 3.19 0.73 0.73; N 0.73 0.73 3.20; N 0.73 3.20 0.73", "strain energy of the fixed cell, eV": 0.41}}}, "compared": {"Hf-rich (where N vacancies cost nothing)": {"lowest of these sites": {"r²SCAN": "Hf site", "PBEsol": "Hf site", "RPBE": "Hf site", "optB86b-vdW": "Hf site"}, "each route's highest saddle over the guest on its lowest site, eV": {"as an interstitial": {"r²SCAN": 9.77, "PBEsol": 9.72, "RPBE": 9.16, "optB86b-vdW": 9.48}, "by Hf vacancies": {"r²SCAN": 4.85, "PBEsol": 6.3, "RPBE": 4.5, "optB86b-vdW": 5.88}}, "lowest of these routes": {"r²SCAN": "by Hf vacancies", "PBEsol": "by Hf vacancies", "RPBE": "by Hf vacancies", "optB86b-vdW": "by Hf vacancies"}}, "N-rich (where Hf vacancies cost nothing)": {"lowest of these sites": {"r²SCAN": "Hf site", "PBEsol": "Hf site", "RPBE": "Hf site", "optB86b-vdW": "Hf site"}, "each route's highest saddle over the guest on its lowest site, or in a pair with a vacancy where that lies lower, eV": {"as an interstitial": {"r²SCAN": 10.75, "PBEsol": 11.76, "RPBE": 10.05, "optB86b-vdW": 11.27}, "by Hf vacancies": {"r²SCAN": 4.06, "PBEsol": 4.54, "RPBE": 3.86, "optB86b-vdW": 4.35}}, "such a pair's depth under the lowest site, with its vacancy paid for and with no clusters, eV": {"on Hf sites": {"r²SCAN": 0.1, "PBEsol": 0.14, "RPBE": 0.13, "optB86b-vdW": 0.13}}, "lowest of these routes": {"r²SCAN": "by Hf vacancies", "PBEsol": "by Hf vacancies", "RPBE": "by Hf vacancies", "optB86b-vdW": "by Hf vacancies"}}}, "run_times": ["r²SCAN relaxation of the perfect supercell, in our DFT code (128 atoms): 129 s on 16 vCPUs (AMD EPYC).", "r²SCAN single points at the full cutoff, on the fine mesh with a search for lower electronic states, and on the coarse mesh, in our DFT code, 3 runs (128 to 129 atoms): 49 to 74 s each on one H100.", "single points in PBEsol, RPBE, optB86b-vdW, in our DFT code, 3 runs (128 to 129 atoms): 206 to 728 s each on 8 vCPUs (AMD EPYC).", "relaxations of a reference crystal or molecule in each functional, in our DFT code, 8 runs (1 to 2 atoms): 6 to 22 s each on 8 vCPUs (AMD EPYC).", "a search for single sites' forms with the learned potential PET-OMat-S 1.0, which only proposes structures (128 atoms): 50 s on 4 vCPUs (Intel Xeon).", "r²SCAN relaxations of one site, in our DFT code (128 atoms): 437 s on 8 vCPUs (AMD EPYC).", "r²SCAN single points at the full cutoff, on the fine mesh with a search for lower electronic states, and on the coarse mesh, in our DFT code (128 atoms): 1,547 s on 32 vCPUs (Intel Xeon).", "a search for forms and paths with the learned potential PET-OMat-S 1.0, which only proposes structures (129 atoms): 1,095 s on 8 vCPUs (AMD EPYC).", "a stretch of the search for the lowest path, which is many r²SCAN relaxations and elastic bands, in our DFT code, 2 runs (129 atoms): 670 to 3,475 s each on 16 vCPUs (AMD EPYC).", "single points in HSE06, in our DFT code (129 atoms): 87 s on one H200."]}